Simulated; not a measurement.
{"formula": "Ba3In2P4", "space_group": "C2/c", "property": "electronic permittivity and Born charges", "method": {"name": "HSE06 perturbation theory, with the ions held, on the structure from r²SCAN+rVV10", "program": "dft", "known_error": "In our tests of HSE06 on 19 crystals without moments, the electronic permittivity was typically 2% from the measured one, and at worst 35% too low."}, "notes": ["Those differ slightly, which adds to the error of any difference between the runs, and can by itself fail a check.", "The structure's stability wasn't tested in HSE06.", "The remaining notes are on the crystal's structure and ground state.", "The gap in r²SCAN+rVV10 is typically 20 to 30% too narrow, by our tests."], "caution": "Some of these results are doubtful; see the notes after them.", "values": {"electronic_permittivity": null, "refractive_index": null, "principal_refractive_indices": null, "birefringence": null, "reflectance_below_the_gap": null, "electronic_polarisability_Å3_per_formula_unit": null, "electronic_permittivity_tensor": null, "born_charges_e": null}, "structure": {"cell": {"a": 14.012, "b": 10.871, "c": 7.07, "beta": 90.14}, "sites": [["Ba", "4e", 0, 0.0989, 0.25], ["Ba", "8f", 0.1225, 0.3705, 0.5438], ["In", "8f", 0.2037, 0.1224, 0.9158], ["P", "8f", 0.1162, 0.3253, 0.027], ["P", "8f", 0.1581, 0.0854, 0.568]], "relaxed_in": "r²SCAN+rVV10", "starting_structure": "a calculated one from the Materials Project"}, "ground_state": {"method": "r²SCAN+rVV10", "program": "dft", "energy_above_hull_meV_per_atom": 0, "magnetic_order": "none"}, "notes_on_the_results": {"notes": ["The numbers that follow are only as calculated, and are too unsure to count as results. The response to a field didn't converge with the k-points of our usual mesh, and a run on a finer one gave no result.", "Electronic permittivity ε∞, with the ions held: 8.24 along b, and from 7.30 to 7.74 in the plane of a and c, with a mean of 7.76. Well below the gap and above the vibrations, the mean gives a refractive index of 2.786, and the birefringence is 0.168.", "Born charges in e, as means over directions: Ba1 +2.69 (principal values +1.99, +2.42 and +3.65), Ba2 +2.75 (principal values +2.35, +2.50 and +3.39), In +2.33 (principal values +1.67, +2.36 and +2.96), P1 −3.21 (principal values −3.57, −3.44 and −2.63), P2 −3.21 (principal values −3.70, −3.24 and −2.68).", "Where the gap without exact exchange is narrow or closed, as it is here, HSE06's electronic permittivity can be far off.", "The remaining notes are on the crystal's structure and ground state.", "Learned potentials relaxed some other structures of this formula and put them higher, and DFT didn't calculate them, so one may still be lower."]}, "run_times": {"this_property": ["HSE06 single point (18 atoms, 16 k-points): 46 s on 16 vCPUs (AMD EPYC).", "HSE06 DFPT permittivity and Born charges with their ground state (18 atoms, 16 k-points): 26 min on 32 vCPUs (AMD EPYC).", "r²SCAN DFPT permittivity and Born charges with their ground state (18 atoms, 16 k-points): 1.9 min on 16 vCPUs (AMD EPYC).", "r²SCAN DFPT permittivity and Born charges with their ground state (18 atoms, 48 k-points, further k-points of its own for the field's response): 3.0 min on 16 vCPUs (AMD EPYC).", "HSE06 DFPT permittivity and Born charges with their ground state, unfinished (18 atoms, 75 k-points): 10 h on 32 vCPUs (AMD EPYC).", "Together these used 335 vCPU-hours."]}}